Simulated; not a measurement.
{"step": "CHNH* → HCN* + H*", "face": "Ru(0001)", "about": "Part of a network of reactions for the thermal atomic layer deposition of Ru on itself. The slab was cut from the crystal at rev-vdW-DF2's lattice (a = 2.711, c = 4.276 Å), and is 6.4 Å thick, with its lowest 50% of atoms held. In rev-vdW-DF2's tests of this slab with Cl, CO and an adatom, a finer k-mesh than the energies' moved an energy of adsorption by up to 0.01 eV (0.5%), a wider cell (where the site was the same) by 0.01 eV (0.6%), and more held layers by 0.07 eV (3.3%), where the percentages are of those energies' mean size.", "method": "Plane-wave PAW DFT in our DFT code. rev-vdW-DF2 made the structures and vibrations, from starts that learned potentials proposed, and r²SCAN+rVV10, optB88-vdW and RPBE are single points on those structures. optB88-vdW is close kin to rev-vdW-DF2, so their agreement shows little, and RPBE has no dispersion, so it binds large fragments too weakly. A star marks what is adsorbed. Each fragment is alone in its cell on a clean face, where a film that grows is crowded and rough. Energies are electronic, with no zero-point energy unless they say so. The slab is Ru64, with its lowest 32 atoms held, in a cell of 1.02 nm² by 22.5 Å, with a dipole correction. Its k-mesh is 2×2 shifted for structures and 3×3 shifted for energies, which are extrapolated from a Gaussian smearing of 0.2 eV. Each energy had a search for lower electronic states. rev-vdW-DF2's also tested for a magnet, and the other methods have spin only where it found one. Wavenumbers are with the slab held still, so by the reduced mass the stretch of a bond to one of its atoms is too low, by up to about half where that atom is much the lighter. Reactants and products are each at their lowest found, and apart, from runs that aren't among those timed here. Atoms count as bonded within 1.22 times the sum of their covalent radii plus 0.1 Å, and hollows of different stacking aren't told apart.", "search": "The learned potential PET-MAD began 18 scans and 40 guesses with the bonds half made, and refined the lowest, which it also tried at 24 other places. DFT tried 1 of the lowest paths, and a lower one may exist. Moves between sites and conformers are taken to be faster than the step. One calculator jumped between all these structures, which is the likely cause of any warning on its trajectory's energy.", "known_errors": ["Against 15 barriers of small molecules on Ru, Rh, Ir and NiAl, derived from measurements (three are those of functionals that match molecular beams, one of them RPBE), the mean absolute error was 0.41 eV (46% of the mean size) in rev-vdW-DF2, 0.50 (55%) in r²SCAN+rVV10, 0.35 (39%) in optB88-vdW and 0.16 (18%) in RPBE. On average rev-vdW-DF2 put the 7 from the gas 0.56 eV (77%) too low, the 5 splittings on the surface 0.29 eV (31%) too low and the 3 recombinations 0.28 eV (22%) too high. In rev-vdW-DF2, 29 differences between them of over 0.2 eV (0.87 on average) were 58% off, and 86% had the right sign. So rev-vdW-DF2 missed our pass mark (0.2 eV and 25%, with differences under 50% off and 85% right in sign). RPBE met it. Trends between faces are barely tested. No measured case had a halogen, a precursor or a large ligand, or was on Mo or a silicide.", "A random 162 steps were searched again on PET-MAD alone, about three times as hard and from another seed. In rev-vdW-DF2 its top was over 0.1 eV lower (about 14% of a typical barrier) in 24, and that much higher in 11. Only 10 of the lower ones were converged saddles that lead to the products, and those were at most 0.5 eV lower.", "As a test of the program alone, VASP made r²SCAN+rVV10 single points on the same structures for 1099 steps of smaller fragments without spin. Its barriers differed from our DFT code's by a mean 0.004 eV (0.6% of their mean size), and by at most 0.03."], "outcome": "The top is a saddle that was converged on DFT's forces, with a negative curvature along its mode. DFT relaxations from its two sides gave the structures before and after it. Those could stop at 0.05 eV/Å, so either may be a shelf and no true minimum.", "top_above_the_reactants_eV": {"rev-vdW-DF2": 1.26, "r²SCAN+rVV10": 1.31, "optB88-vdW": 1.3, "RPBE": 1.27, "range": "0.05 eV, 4% of their mean size (0.05 eV without RPBE)"}, "reaction_energy_eV": {"rev-vdW-DF2": -0.05, "r²SCAN+rVV10": -0.15, "optB88-vdW": 0.03, "RPBE": 0.04, "range": "0.19 eV, of values near zero (0.18 eV without RPBE)", "signs": "differ, but only by RPBE's"}, "rates": {"about": "By transition-state theory, at kT/h over the highest in free energy of the top and the two sides, with no tunnelling, diffusion or count of equivalent paths. Where two fragments meet, a constant is per site, and is to be multiplied by both coverages. The adsorbate's atoms vibrate harmonically on a rigid slab, with imaginary modes and those under 50 cm⁻¹ raised to that, which understates the entropy of what is loosely bound.", "°C": [200, 300, 400], "forward": {"rev-vdW-DF2_zero_point_change_to_the_top_eV": -0.21, "rev-vdW-DF2_prefactor_over_the_top_at_300_°C_per_s": "1.3e+13", "log10_rate_constant_per_s": {"rev-vdW-DF2": [1.8, 3.9, 5.3], "r²SCAN+rVV10": [1.3, 3.4, 5.0], "optB88-vdW": [1.4, 3.5, 5.0], "RPBE": [1.8, 3.8, 5.3], "range": [0.5, 0.5, 0.3], "range_without_RPBE": [0.5, 0.5, 0.3]}}, "backward": {"rev-vdW-DF2_zero_point_change_to_the_top_eV": -0.04, "rev-vdW-DF2_prefactor_over_the_top_at_300_°C_per_s": "1.0e+13", "log10_rate_constant_per_s": {"rev-vdW-DF2": [-0.7, 1.8, 3.5], "r²SCAN+rVV10": [-2.2, 0.5, 2.4], "optB88-vdW": [-0.2, 2.1, 3.8], "RPBE": [0.2, 2.5, 4.1], "range": [2.4, 2.0, 1.7], "range_without_RPBE": [2.0, 1.6, 1.4]}}}, "in_rev-vdW-DF2": {"apart": {"CHNH*": "C to 2 Ru; N to 2 Ru", "HCN*": "C to 3 Ru; N to 3 Ru", "H*": "H to 3 Ru"}, "along_the_path": {"before": {"eV_against_the_top_on_the_structures_mesh": -1.26, "parting_N3–H4_Å": 1.03, "bonded": "C to 2 Ru; N to 2 Ru"}, "top": {"eV_against_the_top_on_the_structures_mesh": 0.0, "parting_N3–H4_Å": 1.44, "bonded": "C to 2 Ru; N to 2 Ru; H to 1 Ru"}, "after": {"eV_against_the_top_on_the_structures_mesh": -1.16, "parting_N3–H4_Å": 2.88, "bonded": "C to 3 Ru; N to 3 Ru; H to 3 Ru"}}, "at_the_top": {"bonds_to_the_slab_Å": {"C1–Ru(s)": [2.04, 2.21], "N3–Ru(s)": [2.04, 2.19], "H4–Ru(s)": [1.82]}, "own_bonds_Å": {"C1–H2": 1.1, "C1–N3": 1.35}, "bader_charge_e": -0.62, "bader_charges_e": {"C1": 0.18, "H2": 0.08, "N3": -0.96, "H4": 0.07}, "work_function_eV": {"clean": 5.3, "with_it": 5.14}, "d_band_centre_of_the_bonded_atoms_when_clean_eV": -1.46, "largest_move_of_a_slab_atom_Å": 0.11, "wavenumbers_cm-1": "1239i 195 278 322 416 509 643 731 1089 1173 1244 2972", "structure_Å": "C1 0.00 0.00 1.70; H2 0.55 0.32 2.60; N3 -1.35 0.02 1.69; H4 -1.91 1.33 1.46; Ru(s) 0.71 -0.99 0.06; Ru(s) -0.68 1.37 0.11; Ru(s) -2.09 -1.00 0.08"}}, "run_times": ["a search for a fragment's poses with the learned potential PET-MAD (68 atoms): 88 s on 16 vCPUs (AMD EPYC).", "a search for a step's saddles with the learned potential PET-MAD (68 atoms): 496 s on 16 vCPUs (AMD EPYC).", "rev-vdW-DF2 search for a saddle and its ends in our DFT code, with the learned potential PET-MAD choosing the steps (68 atoms): 294 s on 16 vCPUs (AMD EPYC).", "rev-vdW-DF2 relaxation of a slab in our DFT code (64 atoms): 29 s on 16 vCPUs (AMD EPYC).", "rev-vdW-DF2 single point on a slab in our DFT code, with a search for lower electronic states, 3 runs (64 to 68 atoms): 16 to 310 s each on 16 vCPUs (AMD EPYC).", "r²SCAN+rVV10 single point on a slab in our DFT code, with a search for lower electronic states, 2 runs (64 to 68 atoms): 104 to 130 s each on 16 vCPUs (AMD EPYC).", "optB88-vdW single point on a slab in our DFT code, with a search for lower electronic states, 2 runs (64 to 68 atoms): 32 to 40 s each on 16 vCPUs (AMD EPYC).", "RPBE single point on a slab in our DFT code, with a search for lower electronic states, 2 runs (64 to 68 atoms): 24 to 38 s each on 16 vCPUs (AMD EPYC).", "rev-vdW-DF2 force constants of an adsorbate by finite differences in our DFT code (68 atoms): 243 s on 16 vCPUs (AMD EPYC)."]}